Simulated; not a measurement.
{"formula": "K3CrW2O9", "space_group": "P-3m1", "property": "magnetic ground state among collinear orders", "method": {"name": "r²SCAN+U (U = 1 eV on Cr and 3 eV on W)", "program": "dft", "known_error": "On oxides and halides with a U in our tests, it told rightly whether a magnet has a net moment or is an antiferromagnet in 158 of 184, missed measured ordered moments by 0.3 μB on average, and gave an order to 10 of 11 that really have none. Its competing phases and elements may have used any of our builds. Put on one zero, their energies agreed within 0.13 meV per atom in nine of ten, but about one magnetic run in fifty ended in another state."}, "notes": ["The moments are spins alone, and a site's is that within a sphere whose radius is about 0.4 of its atom's shortest bond.", "The values with spin–orbit coupling rest on a further run, with no atom moved and the spins started along c. All the others leave it out.", "In our tests on oxides, the gap in r²SCAN with a U missed measured ones by 0.5 eV on average, and was about as often too wide as too narrow.", "With spin–orbit coupling a gap in r²SCAN+U is usually too narrow, so it needn't be nearer the real one than the gap without."], "caution": "Some of these results are doubtful; see the notes after them.", "values": {"magnetic_order": "antiferromagnetic", "kind_of_order_is_decided_in_this_method": true, "net_moment_μB_per_formula_unit": 0.0, "site_moments_μB": {"Cr": [2.37, -2.37]}, "with_spin_orbit": {"sizes_of_spin_moments_μB": {"Cr": 2.37}}, "without_it_on_the_same_k_points": {"sizes_of_spin_moments_μB": {"Cr": 2.37}}, "list_of_orders": [{"order": "the ground state's order (spins opposed in 2/3 of the Cr–Cr pairs at 5.53 Å and none at 6.78 Å)", "energy_meV_per_magnetic_atom": -26}, {"order": "spins opposed in 2/3 of the Cr–Cr pairs at 5.53 Å and all at 6.78 Å", "energy_meV_per_magnetic_atom": -24}, {"order": "spins opposed in none of the Cr–Cr pairs at 5.53 Å and all at 6.78 Å", "energy_meV_per_magnetic_atom": -4.0}, {"order": "parallel spins", "energy_meV_per_magnetic_atom": 0}]}, "structure": {"cell": {"a": 5.524, "c": 6.773}, "sites": [["K", "1a", 0, 0, 0], ["K", "2d", "1/3", "2/3", 0.3326], ["Cr", "1b", 0, 0, 0.5], ["W", "2d", "1/3", "2/3", 0.8211], ["O", "3e", 0.5, 0, 0], ["O", "6i", 0.17, 0.83, 0.6716]], "relaxed_in": "r²SCAN+U (U = 1 eV on Cr and 3 eV on W)", "starting_structure": "a calculated one from the Alexandria database"}, "ground_state": {"method": "r²SCAN+U", "program": "dft", "energy_above_hull_meV_per_atom": 23}, "notes_on_the_results": {"notes": ["By their coarse meshes of k-points, the list's energies can be several meV off.", "Spins are opposed in 2/3 of the Cr–Cr pairs at 5.52 Å and in none at 6.77 Å. The spins form alternating (100) layers, 4.8 Å apart.", "This is the lowest state found from five collinear starts. The list's distances and energies, per Cr, are from rougher runs with fewer k-points, on the structure relaxed from parallel spins. With the two compared states relaxed and with the full k-points, this state lies 26 meV per Cr below parallel spins. The list leaves out the state without moments, which lies at +2593.", "By our own fit to the orders' energies, the Cr–Cr pairs at 5.53 Å favour opposed spins, yet this order has 1/3 of them parallel. So a non-collinear order, which this search leaves out, is likely to be lower."]}}